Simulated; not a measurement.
{"formula": "Ba2Pt4ZnIn3", "space_group": "P-4m2", "property": "orbital make-up of the electronic states", "method": {"name": "r²SCAN, with Löwdin's projections of the states", "program": "our DFT code", "known_error": "In our tests on 61 crystals, our DFT code and VASP agreed within 0.05 eV on a centre and 1 point on a share nine times in ten, but another choice of orbitals often changes a share by 10 to 60% of itself, and typically moves a centre by 0.1 eV, or by 0.3 for an early metal's d and 0.7 for a metal's p."}, "notes": ["Our DFT code projects the states on free atoms' orbitals, made orthogonal by Löwdin's method, and our own script averages over energy, so counts and shares are approximate.", "A shell's centre is the mean energy of the middle 80% of its filled states, over all its element's atoms, and its marks are the means around their 10% and 90% points. Its count includes its share of the bonds, so a formally empty shell has one too.", "In our tests against measurement (in arXiv:1505.05245 and arXiv:2007.11150), r²SCAN put the d states of Zn and Cd 1.6 to 3.2 eV too high.", "Energies are from the Fermi level, and states are counted down to −12 eV, or −17 for Ba 5p, Zn 3d, In 5s and In 5p. A shell may have gaps between its marks, so its centre is a mean and needn't be a level. Weight in a distant band can pull a mark far out, and the centre too.", "Densities of states are of both spins, and are converged to about 5%, except beside narrow peaks and in dips. Those at the Fermi level are averaged over about 0.1 eV, so beside a steep edge they take in its tail.", "The rest of the states lies in shells that aren't named, such as most elements' outer s, or in no orbital, as between the atoms. Most metals' empty p shells aren't projected on, so their neighbours' counts and shares take in part of that weight.", "The empty d shell of Ba is projected on for the shares, and not for the counts.", "The d shell of Ba is wide enough to take in part of the neighbours' states, so its weight at the Fermi level can be too high.", "These states are calculated without spin–orbit coupling, which would split Ba 5p, In 5p and Pt 5d."], "structure": {"cell": {"a": 4.763, "c": 10.479}, "sites": [["Ba", "2g", 0, 0.5, 0.2448], ["Pt", "1a", 0, 0, 0], ["Pt", "1b", 0.5, 0.5, 0], ["Pt", "2g", 0, 0.5, 0.6187], ["Zn", "1c", 0.5, 0.5, 0.5], ["In", "1d", 0, 0, 0.5], ["In", "2g", 0, 0.5, 0.8771]], "relaxed_in": "r²SCAN", "starting_structure": "a calculated one from the Alexandria database"}, "values": {"filled_shells": {"Ba 5p": {"electrons_per_atom": 6.0, "centre_eV": -13.57, "lower_mark_eV": -13.7, "upper_mark_eV": -12.9}, "Pt 5d": {"electrons_per_atom": 9.2, "centre_eV": -2.94, "lower_mark_eV": -4.2, "upper_mark_eV": -2.0}, "Zn 3d": {"electrons_per_atom": 10.0, "centre_eV": -7.14, "lower_mark_eV": -7.3, "upper_mark_eV": -6.9}, "In 5s": {"electrons_per_atom": 1.4, "centre_eV": -5.78, "lower_mark_eV": -7.7, "upper_mark_eV": -1.2}, "In 5p": {"electrons_per_atom": 2.2, "centre_eV": -3.04, "lower_mark_eV": -6.8, "upper_mark_eV": -0.4}}, "states_at_the_fermi_level_per_eV_per_atom": 0.49, "mean_states_per_eV_per_atom_in_ranges_from_the_fermi_level": {"−1.5 to 0 eV": 0.37, "−0.3 to 0 eV": 0.46, "0 to 0.3 eV": 0.51, "0 to 1.5 eV": 0.53}, "shares_at_the_fermi_level_percent": {"In 5p": 37, "Pt 5d": 21, "Ba 5d": 19, "In 5s": 6, "the rest": 16}, "states_at_the_fermi_level_per_eV_per_atom_of_its_element": {"Ba 5d": 0.47, "Pt 5d": 0.26, "Zn 3d": 0.007, "In 5s": 0.1, "In 5p": 0.61}}, "ground_state": {"method": "r²SCAN", "program": "our DFT code", "energy_above_hull_meV_per_atom": 50, "magnetic_order": "none"}, "notes_on_the_results": {"notes": ["Within 1.5 eV of the Fermi level the density of states, per eV and atom and averaged over about 0.1 eV, is highest (0.63) at +0.75 eV. Within 1.5 eV of the Fermi level it is lowest (0.26) at −1.00 eV."]}, "run_times": {"this_property": ["Our DFT code, r²SCAN single point with density of states, 2 runs (10 atoms, 256 k-points, 1,372-point k-mesh for the density of states): 33 to 41 s each on 16 vCPUs (AMD EPYC).", "Of these, the runs added for the analysis of the shells (methods run: r²SCAN) used 11 vCPU-minutes.", "Of these, the runs added for the analysis of the Fermi level (methods run: r²SCAN) used 8.8 vCPU-minutes.", "A calculation may also rest on runs that weren't added for it."]}}